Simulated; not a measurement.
{"material": "amorphous Al₅₄Hf₂₅Si₂₁ oxide", "family": "amorphous high-κ oxides", "design": {"base": "Al", "second": "Si", "second_percent": 21, "third": "Hf", "third_percent": 25, "fourth": null, "fourth_percent": 0, "nitrogen": 0}, "nominal_atomic_percent": {"Al": 19.78, "Hf": 9.16, "O": 63.37, "Si": 7.69}, "method": "One cell of this glass, which learned potentials quenched from the melt and DFT then relaxed. One cell's values scatter about the glass's. Springs kept the hot anions from pairing. So fast a quench leaves more disorder than a real glass has, and the composition may really crystallise or unmix. VASP then calculated the cells in r²SCAN+rVV10 at one k-point, without spin. A cell counts as relaxed if no force is over 0.15 eV/Å. A learned potential proposes how the ions follow a strain or a field, and directions in which it slides are pinned. That can leave one cell's modulus a fifth too high. The moduli are Voigt's averages, an upper bound. Neighbours are counted within 1.32 times the cation's usual distance to its three nearest anions, and their means are over the cations. The mean bond length averages each kind of bond's median. The formation energy is from the elements' crystals and molecules, whose runs had their own cutoff and k-meshes, with no correction. The electrons' responses are plain r²SCAN's. The spectrum is of independent electrons on a finer mesh, with the empty bands raised by HSE06's shift. Tauc's line is fitted where α is 30,000 to 200,000 per cm, and no gap is given where it ends well below the cells' lowest transitions. The index is at 633 nm, from ε∞ in a finite field, with that spectrum's dispersion.", "check_against_measurements": {"summary": "Against measurements on dense films and bulk glasses of oxides and oxynitrides, this method's mean error, and its root-mean-square error in a change, were: density 1% low and 5% (45 cases); Young's modulus 18% low and 21% (29 cases); index 1% high and 3% (34 cases); dielectric constant κ 3% low and 37% (76 cases); Tauc gap 13% low and 23% (31 cases, and 1 with no value). Over amorphous materials of all sorts, they were 1% high and 2% for 50 bond lengths, and 1% high and 13% for 53 coordination numbers. No formation energy or thermal conductivity was compared.", "properties": {"density": {"bar": "met", "least_change_taken_as_resolved": "12%"}, "Young's modulus": {"bar": "missed, with an error in a change of 21% (23% among films), against a bar of 11% and 64% for predicting no change", "least_change_taken_as_resolved": "26%"}, "refractive index": {"bar": "missed, with an error in a change of 4.1% among films, against a bar of 3.5% and 19% for predicting no change", "least_change_taken_as_resolved": "7%"}, "dielectric constant κ": {"bar": "missed, with an error in a change of 37% (45% among films), against a bar of 15% and 90% for predicting no change", "least_change_taken_as_resolved": "57%"}, "Tauc gap": {"bar": "missed, with an error in a change of 23%, against a bar of 9% and 39% for predicting no change", "least_change_taken_as_resolved": "26%"}, "mean bond length": {"bar": "missed, with an error in a change of 2.7% among films, against a bar of 2% and 22% for predicting no change", "least_change_taken_as_resolved": "4%"}, "mean coordination number": {"bar": "missed, with an error in a change of 13% (15% among films), against a bar of 10% and 69% for predicting no change", "least_change_taken_as_resolved": "17%"}}}, "atoms_in_the_cell": {"Al": 20, "Hf": 9, "O": 64, "Si": 8}, "density_g_per_cm3": 4.48, "youngs_modulus_gpa": 104.996, "mean_coordination": 4.757, "mean_bond_length_angstrom": 1.867, "formation_energy_ev_per_atom": -3.26, "bulk_modulus_gpa": 69.397, "shear_modulus_gpa": 42.071, "failures": [], "structure_from_the_learned_potential": {"cubic_cell_side_angstrom": 10.814, "positions_angstrom": {"Al": [[6.784, 2.008, 9.624], [5.611, 4.053, 7.629], [0.702, 9.638, 6.616], [2.587, 9.374, 9.181], [1.927, 3.327, 3.588], [9.181, 0.956, 8.166], [8.895, 1.41, 1.395], [7.906, 3.85, 0.909], [6.856, 5.222, 5.394], [1.284, 6.932, 0.007], [5.679, 10.54, 8.561], [10.003, 7.542, 2.142], [1.843, 0.509, 4.065], [4.822, 1.368, 5.717], [10.428, 9.681, 10.608], [3.009, 6.231, 8.767], [9.638, 4.819, 3.877], [3.505, 9.986, 6.225], [8.999, 4.06, 6.438], [5.413, 7.88, 8.216]], "Hf": [[1.973, 8.434, 3.575], [0.52, 3.564, 9.19], [0.211, 4.233, 1.47], [0.485, 6.129, 6.804], [8.021, 5.695, 8.731], [1.527, 0.772, 0.997], [2.82, 3.777, 6.847], [3.904, 3.843, 10.132], [4.162, 6.698, 5.546]], "O": [[8.364, 4.77, 10.367], [0.626, 1.558, 4.818], [6.526, 7.434, 2.118], [5.971, 1.367, 4.442], [0.252, 7.66, 3.523], [3.201, 6.652, 3.662], [7.626, 2.147, 0.308], [1.581, 5.21, 8.23], [4.992, 10.78, 6.912], [2.04, 1.786, 2.732], [10.198, 0.295, 0.883], [3.872, 7.214, 7.56], [6.948, 4.71, 2.031], [5.512, 0.564, 1.901], [3.326, 0.259, 0.358], [6.204, 6.435, 8.834], [2.953, 3.372, 4.937], [3.324, 0.571, 5.118], [1.257, 10.163, 10.16], [7.888, 6.381, 6.417], [0.921, 2.697, 0.356], [4.392, 2.612, 0.776], [0.209, 8.022, 6.914], [7.911, 7.879, 4.418], [9.986, 2.136, 9.139], [2.246, 9.897, 7.491], [10.71, 8.046, 0.526], [3.077, 5.601, 10.455], [9.352, 3.125, 1.681], [0.252, 3.847, 3.488], [1.24, 9.827, 4.971], [5.301, 5.086, 6.194], [9.711, 5.763, 2.341], [6.78, 9.122, 8.779], [2.196, 7.175, 1.536], [2.258, 4.559, 2.217], [9.89, 4.831, 7.909], [2.363, 5.737, 5.99], [8.902, 7.477, 8.994], [6.515, 9.738, 3.491], [7.394, 0.983, 8.333], [9.311, 10.038, 9.175], [0.436, 5.342, 10.641], [1.815, 10.167, 2.555], [5.521, 0.793, 10.014], [3.48, 8.591, 5.157], [0.999, 2.807, 7.092], [2.494, 2.924, 9.103], [8.157, 4.258, 4.717], [4.386, 9.288, 9.012], [8.001, 0.928, 2.761], [5.836, 3.442, 9.329], [8.724, 8.722, 2.119], [10.249, 5.143, 5.488], [4.61, 5.675, 1.731], [8.385, 8.999, 6.829], [7.395, 4.127, 7.294], [10.559, 0.304, 7.045], [9.345, 2.316, 6.481], [5.868, 6.002, 4.1], [4.052, 4.769, 8.253], [4.644, 2.675, 6.887], [5.927, 8.003, 6.372], [2.049, 7.682, 9.422]], "Si": [[4.691, 1.042, 0.634], [8.368, 8.875, 8.469], [0.04, 1.765, 6.258], [3.095, 5.967, 2.183], [7.404, 8.499, 2.99], [6.514, 0.528, 3.188], [6.034, 5.931, 2.472], [7.517, 7.904, 5.974]]}}, "structure_relaxed_by_dft": {"cubic_cell_side_angstrom": 10.796, "positions_angstrom": {"Al": [[6.783, 2.007, 9.613], [5.596, 4.051, 7.64], [0.703, 9.631, 6.603], [2.588, 9.382, 9.163], [1.92, 3.309, 3.6], [9.166, 0.959, 8.143], [8.886, 1.39, 1.404], [7.902, 3.825, 0.923], [6.83, 5.196, 5.403], [1.301, 6.91, 10.791], [5.685, 10.532, 8.535], [9.985, 7.531, 2.124], [1.844, 0.502, 4.044], [4.805, 1.384, 5.705], [10.41, 9.658, 10.583], [2.997, 6.239, 8.747], [9.619, 4.817, 3.871], [3.514, 9.972, 6.215], [8.987, 4.065, 6.425], [5.404, 7.873, 8.202]], "Hf": [[1.971, 8.42, 3.563], [0.523, 3.559, 9.181], [0.217, 4.223, 1.47], [0.482, 6.125, 6.798], [8.007, 5.68, 8.727], [1.519, 0.768, 0.982], [2.826, 3.779, 6.851], [3.902, 3.868, 10.149], [4.159, 6.69, 5.527]], "O": [[8.357, 4.738, 10.358], [0.648, 1.571, 4.805], [6.508, 7.408, 2.113], [5.948, 1.371, 4.424], [0.244, 7.644, 3.516], [3.2, 6.63, 3.651], [7.62, 2.127, 0.319], [1.575, 5.202, 8.223], [4.993, 10.775, 6.891], [2.032, 1.783, 2.717], [10.189, 0.283, 0.885], [3.869, 7.203, 7.542], [6.933, 4.681, 2.035], [5.502, 0.535, 1.886], [3.315, 0.232, 0.329], [6.193, 6.425, 8.83], [2.963, 3.367, 4.94], [3.316, 0.571, 5.107], [1.242, 10.159, 10.117], [7.867, 6.365, 6.42], [0.921, 2.692, 0.349], [4.366, 2.591, 0.782], [0.216, 8.02, 6.922], [7.903, 7.842, 4.399], [9.955, 2.144, 9.122], [2.249, 9.9, 7.47], [10.703, 8.03, 0.517], [3.024, 5.625, 10.45], [9.345, 3.103, 1.7], [0.252, 3.849, 3.489], [1.227, 9.81, 4.952], [5.271, 5.076, 6.202], [9.687, 5.755, 2.332], [6.777, 9.109, 8.751], [2.187, 7.176, 1.539], [2.248, 4.547, 2.215], [9.869, 4.829, 7.899], [2.355, 5.732, 5.986], [8.897, 7.458, 8.976], [6.483, 9.704, 3.498], [7.38, 0.981, 8.314], [9.3, 10.028, 9.151], [0.416, 5.337, 10.623], [1.827, 10.144, 2.535], [5.518, 0.795, 9.989], [3.472, 8.58, 5.14], [1.002, 2.814, 7.087], [2.508, 2.928, 9.108], [8.139, 4.259, 4.712], [4.385, 9.279, 8.983], [7.989, 0.896, 2.764], [5.834, 3.447, 9.339], [8.705, 8.713, 2.105], [10.233, 5.145, 5.478], [4.599, 5.646, 1.71], [8.383, 8.985, 6.804], [7.372, 4.123, 7.277], [10.546, 0.313, 7.029], [9.333, 2.323, 6.462], [5.845, 5.978, 4.098], [4.043, 4.773, 8.271], [4.64, 2.671, 6.901], [5.917, 7.992, 6.351], [2.042, 7.689, 9.391]], "Si": [[4.677, 1.021, 0.622], [8.365, 8.859, 8.446], [0.047, 1.774, 6.243], [3.084, 5.955, 2.168], [7.386, 8.48, 2.98], [6.494, 0.514, 3.184], [6.019, 5.905, 2.468], [7.51, 7.887, 5.956]]}}, "run_times": ["melt and quench on the learned potential PET-MAD-S 1.6 (with VASP's single points, to correct its pressure), 6 runs (101 atoms): 3,463 to 6,765 s each on 4 vCPUs (AMD EPYC, Intel Xeon).", "r²SCAN+rVV10 relaxation in VASP, 6 runs (101 atoms): 186 to 276 s each on 16 vCPUs (AMD EPYC, Intel Xeon).", "r²SCAN response to a field in VASP, 4 runs (101 atoms): 1,013 to 1,262 s each on 16 vCPUs (AMD EPYC).", "r²SCAN+rVV10 force constants in VASP, 4 runs (101 atoms): 385 to 660 s each on 16 vCPUs (AMD EPYC, Intel Xeon).", "r²SCAN+rVV10 elastic constants in VASP, 6 runs (101 atoms): 467 to 1,251 s each on 16 vCPUs (AMD EPYC, Intel Xeon).", "HSE06 levels in VASP, 4 runs (101 atoms): 160 to 242 s each on 16 vCPUs (AMD EPYC).", "r²SCAN optical spectrum in VASP, 4 runs (101 atoms): 372 to 885 s each on 16 vCPUs (AMD EPYC, Intel Xeon)."]}